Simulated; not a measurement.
{"formula": "Ta2TeSe2", "space_group": "P2_1/m", "property": "relaxed structure and formation energy", "method": {"name": "r²SCAN", "program": "dft", "known_error": "On compounds other than oxides and halides in our tests, it missed measured formation enthalpies by 0.06 eV per atom and volumes by 1.6% on average. Its competing phases and elements may have used any of our builds. Put on one zero, their energies agreed within 0.13 meV per atom in nine of ten, but about one magnetic run in fifty ended in another state."}, "notes": ["A learned potential took the relaxation's first steps, and DFT finished it. No distortion of lower symmetry was looked for, except any that an order of spins or orbitals brings, so the crystal may be unstable against one.", "The values with spin–orbit coupling rest on a further run, with no atom moved. All the others leave it out.", "The hull is built from a list of measured and predicted phases of these elements, in the same method. Most of those were relaxed by a learned potential and then loosely by DFT, which in a few left the potential's cell as it was.", "In our tests the cohesive energies of 22 transition metals missed by 0.4 eV per atom on average, and a compound carries its elements' errors in proportion.", "The states at the Fermi level are averaged over about 0.1 eV.", "A label such as Ta1 counts that element's sites, in the structure's order.", "The formation energy is relative to bcc Ta, trigonal Te and trigonal Se."], "structure": {"cell": {"a": 6.721, "b": 3.548, "c": 9.533, "beta": 104.99}, "sites": [["Ta", "2e", 0.1138, 0.25, 0.1256], ["Ta", "2e", 0.335, 0.25, 0.508], ["Te", "2e", 0.9813, 0.25, 0.6608], ["Se", "2e", 0.5119, 0.25, 0.2974], ["Se", "2e", 0.7291, 0.25, 0.0068]], "relaxed_in": "r²SCAN", "before_relaxation": {"source": "a calculated one, made by putting other elements into a structure from the Materials Project or the Crystallography Open Database and relaxing it with the learned potential PET-OMat", "space_group": "P2_1/m", "cell": {"a": 6.832, "b": 3.512, "c": 9.583, "beta": 105.09}, "sites": [["Ta", "2e", 0.113, 0.25, 0.1237], ["Ta", "2e", 0.3343, 0.25, 0.5073], ["Te", "2e", 0.9825, 0.25, 0.6597], ["Se", "2e", 0.5082, 0.25, 0.2957], ["Se", "2e", 0.7301, 0.25, 0.012]]}}, "values": {"formation_energy_eV_per_atom": -0.714, "energy_above_hull_meV_per_atom": 13, "cohesive_energy_eV_per_atom": 5.36, "band_gap_eV": 0.0, "states_at_fermi_level_per_eV_per_atom": 0.39, "unenhanced_sommerfeld_coefficient_mJ_per_K2_per_mol_of_atoms": 0.91, "density_g_per_cm3": 9.79, "volume_Å3_per_atom": 21.96, "magnetic_order": "none", "formation_energy_with_spin_orbit_eV_per_atom": -0.711, "band_gap_with_spin_orbit_eV": 0.0, "states_at_fermi_level_with_spin_orbit_per_eV_per_atom": 0.34, "dimensions_of_bonding": 3, "is_polar": false, "nearest_neighbours_Å": {"Ta–Se": 2.54, "Ta–Te": 2.89}, "neighbours": {"Ta1": "4 Se (1 at 2.54, 2 at 2.56 and 1 at 2.75 Å), 2 Te at 2.89 Å and 5 Ta (2 at 3.05, 2 at 3.55 and 1 at 3.56 Å) [TaSe₄Te₂ octahedron, angles 76 to 106°]", "Ta2": "3 Se at 2.58 Å, 5 Ta (2 at 2.87, 2 at 3.55 and 1 at 3.56 Å) and 3 Te (2 at 2.91 and 1 at 3.09 Å) [TaSe₃Te₃ octahedron, angles 74 to 112°]", "Te": "5 Ta (2 at 2.89, 2 at 2.91 and 1 at 3.09 Å)", "Se1": "4 Ta (3 at 2.58 and 1 at 2.75 Å)", "Se2": "3 Ta (1 at 2.54 and 2 at 2.56 Å)"}, "lowest_mixture_of_other_formulas": [{"formula": "Ta2Te2Se", "space_group": "C2/m", "share_of_atoms": 0.5, "formation_energy_eV_per_atom": -0.583, "structure_is_from": "OQMD"}, {"formula": "Ta3Se4", "space_group": "P6_3/m", "share_of_atoms": 0.263, "formation_energy_eV_per_atom": -0.84, "structure_is_by_analogy": true}, {"formula": "Ta7Se12", "space_group": "C2/m", "share_of_atoms": 0.237, "formation_energy_eV_per_atom": -0.907, "structure_is_by_analogy": true}], "energy_above_that_mixture_meV_per_atom": 13}, "notes_on_the_results": {"notes": ["Through its 2 Te and 4 Se, Ta1 shares a face with 1 Ta, edges with 4 Ta, and corners with 6 Ta (Ta–Se/Te–Ta 120 to 132°). Through its 3 Te and 3 Se, Ta2 shares a face with 1 Ta, edges with 6 Ta, and corners with 6 Ta (Ta–Se/Te–Ta 120 to 132°).", "Another structure of this formula, one from OQMD in space group C2/m, lies 24 meV per atom above the crystal.", "No lower state came from starting with parallel or opposed spins."]}, "run_times": {"relaxation_and_ground_state": ["The learned potential PET-MAD, first guess at the structure, which DFT may not use (10 atoms): 15 s on 4 vCPUs (AMD EPYC).", "r²SCAN single point, 5 runs (10 atoms): from 15 s (144 k-points, light settings) to 18 s (48 k-points, spin-polarised) on 4 vCPUs (AMD EPYC), summing to 79 s.", "r²SCAN single point, 9 runs: from 8 s (10 atoms, 144 k-points, spin-polarised, light settings) to 26 s (20 atoms, 75 k-points, spin-polarised, light settings) on 16 vCPUs (AMD EPYC), summing to 2.2 min.", "r²SCAN relaxation (10 atoms, 168 k-points, 7 steps): 13 s on 16 vCPUs (AMD EPYC).", "r²SCAN single point with band energies (10 atoms, 192 k-points, bands at 288 k-points): 30 s on 16 vCPUs (AMD EPYC).", "r²SCAN single point with density of states (10 atoms, 96 k-points, 768-point k-mesh for the density of states): 12 s on 16 vCPUs (AMD EPYC).", "r²SCAN+SOC single point with density of states (10 atoms, 96 k-points, 768-point k-mesh for the density of states): 3.4 min on 16 vCPUs (AMD EPYC).", "Together these used 1.8 vCPU-hours."]}}